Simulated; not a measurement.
{"formula": "TiSnO3", "space_group": "I4/m", "property": "band gap under pressure", "method": {"name": "r²SCAN+rVV10, from cells of slightly less and more volume with the shape and atoms relaxed, at 0 K", "program": "dft", "known_error": "In our tests of r²SCAN on nine mostly stiff crystals without moments, the gap's dE/d ln V was on average 1.0 eV from the measured one and its dE/dP 7 meV per GPa, though a soft crystal's error per GPa can be many times that."}, "notes": ["Its molecules, chains or layers are only weakly bound to one another, so the modulus, and any slope per GPa, is rough.", "The slopes leave out spin–orbit coupling, which can change them.", "The remaining notes are on the crystal's structure and ground state.", "The gap in r²SCAN+rVV10 is typically 20 to 30% too narrow, by our tests."], "caution": "Some of these results are doubtful; see the notes after them.", "values": {"gap_slope_with_pressure_meV_per_GPa": -94.6, "gap_slope_with_log_volume_eV": 5.6, "least_direct_gap_slope_with_log_volume_eV": 5.6, "hydrostatic_bulk_modulus_GPa": 59.2}, "measured": ["Measured on TiSnO3 (R-3): bulk modulus 23 GPa (synchrotron powder diffraction in a diamond anvil cell to 19 GPa)."], "structure": {"cell": {"a": 12.272, "c": 3.739}, "sites": [["Ti", "8h", 0.0366, 0.3563, 0], ["Sn", "8h", 0.3261, 0.3611, 0], ["O", "8h", 0.0541, 0.7581, 0], ["O", "8h", 0.1055, 0.5233, 0], ["O", "8h", 0.1697, 0.2898, 0]], "relaxed_in": "r²SCAN+rVV10", "starting_structure": "a guess, made by putting other elements into another crystal's structure, and relaxing or resizing it with learned potentials"}, "ground_state": {"method": "r²SCAN+rVV10", "program": "dft", "energy_above_hull_meV_per_atom": 55, "band_gap_eV": 1.42, "band_gap_with_spin_orbit_eV": 1.41, "magnetic_order": "none"}, "notes_on_the_results": {"notes": ["With 2% less and more volume (steps of 0.02 in ln V), and the shape and atoms relaxed, the pressure changes by +1.27 and −1.09 GPa, which is a bulk modulus of 59.2 GPa. Each 1% of volume changes a by 0.50% and c by 0.01%.", "The r²SCAN+rVV10 gap changes by −112 meV when squeezed and by +112 meV when stretched, so dE/d ln V is 5.60 eV and dE/dP is −94.6 meV per GPa.", "The gap stays direct, so the least direct gap has nearly the same slope.", "A small strain leads to a lower energy, so the structure may be unstable, and these results are for it with its symmetry kept.", "The remaining notes are on the crystal's structure and ground state.", "Another structure of this formula, one from the Materials Project in space group R-3, lies 28 meV per atom below the crystal."]}, "run_times": {"this_property": ["r²SCAN+rVV10 relaxation in a fixed cell, 5 runs (20 atoms, 135 k-points): from 8 s (1 step) to 31 s (8 steps) on 16 vCPUs (AMD EPYC), summing to 95 s.", "r²SCAN+rVV10 single point with band energies, 3 runs (20 atoms, 48 k-points, bands at 42 k-points): 8 to 10 s each on 16 vCPUs (AMD EPYC), summing to 27 s.", "Together these used 33 vCPU-minutes."]}}